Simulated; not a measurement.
{"formula": "Li2MgGeS4", "space_group": "Pmn2_1", "property": "electric field gradients and quadrupole couplings", "method": {"name": "r²SCAN", "program": "dft", "known_error": "In our tests on 74 crystals, 83 quadrupole couplings of various elements lay typically 10% from the measured ones, and within 25% four times in five, though small ones can be far off."}, "notes": ["The gradients are for atoms at rest. Vzz is the tensor's principal value of largest size. A coupling is the size of eQVzz/h, for the isotope's tabulated quadrupole moment Q (Stone, IAEA, INDC(NDS)-0833, 2021). A site's number counts its element's sites in the structure's order.", "The remaining notes are on the crystal's structure and ground state.", "The gap in r²SCAN is typically 20 to 30% too narrow, by our tests."], "values": {"sites": {"Li": {"Vzz_1e21_V_per_m2": -0.042, "asymmetry": 0.76, "isotope": "7Li", "quadrupole_coupling_size_MHz": 0.041, "highest_NQR_line_MHz": 0.022}, "Mg": {"Vzz_1e21_V_per_m2": 0.41, "asymmetry": 0.0, "Vzz_axis": "at 72° to its shortest bond (to S)", "isotope": "25Mg", "quadrupole_coupling_size_MHz": 1.95, "highest_NQR_line_MHz": 0.586}, "Ge": {"Vzz_1e21_V_per_m2": 0.44, "asymmetry": 0.59, "isotope": "73Ge", "quadrupole_coupling_size_MHz": 2.08, "highest_NQR_line_MHz": 0.338}, "S1": {"Vzz_1e21_V_per_m2": 15.2, "asymmetry": 0.36, "isotope": "33S", "quadrupole_coupling_size_MHz": 25.6, "highest_NQR_line_MHz": 13.1}, "S2": {"Vzz_1e21_V_per_m2": 15.4, "asymmetry": 0.31, "isotope": "33S", "quadrupole_coupling_size_MHz": 25.9, "highest_NQR_line_MHz": 13.1}, "S3": {"Vzz_1e21_V_per_m2": 15.0, "asymmetry": 0.25, "isotope": "33S", "quadrupole_coupling_size_MHz": 25.2, "highest_NQR_line_MHz": 12.7}}}, "structure": {"cell": {"a": 7.673, "b": 6.866, "c": 6.315}, "sites": [["Li", "4b", 0.2457, 0.1691, 0], ["Mg", "2a", 0, 0.3513, 0.4969], ["Ge", "2a", 0, 0.6706, 0.0027], ["S", "2a", 0, 0.3655, 0.8878], ["S", "2a", 0, 0.6807, 0.354], ["S", "4b", 0.2344, 0.8283, 0.8856]], "relaxed_in": "r²SCAN", "starting_structure": "a calculated one from the Alexandria database"}, "ground_state": {"method": "r²SCAN", "program": "dft", "energy_above_hull_meV_per_atom": 0, "magnetic_order": "none"}, "notes_on_the_results": {"notes": ["Among the atoms of Mg, Vzz lies along 2 different directions."]}, "run_times": {"this_property": ["r²SCAN single point with electric field gradients (16 atoms, 120 k-points): 30 s on 4 vCPUs (Intel Xeon)."]}}